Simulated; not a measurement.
{"formula": "CaNi7O12", "space_group": "Im-3", "property": "plasma frequency and Fermi velocity", "method": {"name": "r²SCAN+U (U = 2.4 eV on Ni)", "program": "The DFT code and BoltzTraP2 26.3.1", "known_error": "In our tests on 28 metals, its plasma frequencies missed the measured ones by 13% in the median and were mostly too high, most of all in the magnets Fe and FeSn, at 1.7 and 2.6 times the measured."}, "notes": ["BoltzTraP2 interpolated the bands from 76 irreducible k-points. The sums over the Fermi surface are at 300 K, without spin–orbit coupling. The plasma frequency is Drude's, unscreened. All electrons are taken to have one mean free path λ, which isn't calculated. Correlations that make electrons heavier are left out.", "These figures depend on the U, and this method can leave a real Mott insulator metallic.", "These are the figures of the magnetic order that is given, and can change much with that order.", "The remaining notes are on the crystal's structure and ground state.", "r²SCAN+U can choose the wrong magnetic order, or give one to a crystal that really has none."], "caution": "The crystal's structure or ground state is in some doubt; see the notes after the results.", "structure": {"cell": {"a": 7.161}, "sites": [["Ca", "2a", 0, 0, 0], ["Ni", "6b", 0, 0.5, 0.5], ["Ni", "8c", 0.25, 0.25, 0.25], ["O", "24g", 0, 0.1789, 0.3116]], "relaxed_in": "r²SCAN+U (U = 2.4 eV on Ni)", "starting_structure": "a calculated one from the Open Quantum Materials Database"}, "values": {"plasma_frequency_eV": 2.75, "rms_fermi_velocity_1e5_m_per_s": 4.21, "resistivity_times_mean_free_path_1e-16_ohm_m2": 28.1, "spin_polarisation_of_current_percent": 100}, "ground_state": {"method": "r²SCAN+U", "program": "dft", "energy_above_hull_meV_per_atom": 72, "magnetic_order": "ferromagnetic"}, "notes_on_the_results": {"notes": ["The mean plasma frequency is 2.75 eV for the majority spin and 0.00 eV for the minority spin, which add in squares. In these sums the two spins have 0.15 and 0.00 states per eV and atom. With one relaxation time, the current's spin polarisation is 100%, in favour of the majority spin.", "The remaining notes are on the crystal's structure and ground state.", "The Ni ions lie on a symmetry axis and, by a rough count from the net moment, may have their d level partly filled, and no run started from a Jahn–Teller distortion that alternates from ion to ion. So r²SCAN+U could have missed a gap that needs such a distortion, or an order of the orbitals or charges.", "The crystal comes out as a metal with its U, which suits insulators: a U favours moments, and an order of charges or orbitals that would open a gap can be missed."]}, "run_times": {"this_property": ["r²SCAN+U single point with band energies, 3 runs (20 atoms, 8×8×8 k-mesh, spin-polarised): from 14 s (bands at 35 k-points) to 43 s (bands at 320 k-points) on 16 vCPUs (AMD EPYC), summing to 71 s.", "BoltzTraP2, band interpolation and Boltzmann transport, 2 runs (20 atoms, 8 bands): 5 s (35 irreducible k-points) and 5 s (76 irreducible k-points) on 4 vCPUs (AMD EPYC).", "Together these used 20 vCPU-minutes."]}}